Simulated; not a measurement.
{"formula": "NaSiBO4", "space_group": "P6_3", "property": "band gap under pressure", "method": {"name": "r²SCAN, from cells of slightly less and more volume with the shape and atoms relaxed, at 0 K", "program": "dft", "known_error": "In our tests of r²SCAN on nine mostly stiff crystals without moments, the gap's dE/d ln V was on average 1.0 eV from the measured one and its dE/dP 7 meV per GPa, though a soft crystal's error per GPa can be many times that."}, "notes": ["The remaining notes are on the crystal's structure and ground state.", "A real form can lie above another if it is made at high pressure or temperature. DFT can also misrank two forms, as r²SCAN puts rutile above anatase, and hcp Co above bcc.", "The gap in r²SCAN is typically 20 to 30% too narrow, by our tests."], "caution": "The crystal's structure or ground state is in some doubt; see the notes after the results.", "structure": {"cell": {"a": 8.031, "c": 7.693}, "sites": [["Na", "2a", 0, 0, 0], ["Na", "2b", "1/3", "2/3", 0.0326], ["Na", "2b", "1/3", "2/3", 0.464], ["Si", "6c", 0.0221, 0.339, 0.7187], ["B", "6c", 0.0184, 0.3383, 0.3387], ["O", "6c", 0.0731, 0.5295, 0.2642], ["O", "6c", 0.0933, 0.3677, 0.5184], ["O", "6c", 0.1127, 0.2521, 0.2401], ["O", "6c", 0.1903, 0.7902, 0.8401]], "relaxed_in": "r²SCAN", "starting_structure": "a calculated one from the Materials Project"}, "values": {"gap_slope_with_pressure_meV_per_GPa": 71.0, "gap_slope_with_log_volume_eV": -6.55, "least_direct_gap_slope_with_log_volume_eV": -6.55, "hydrostatic_bulk_modulus_GPa": 92.3}, "ground_state": {"method": "r²SCAN", "program": "dft", "energy_above_hull_meV_per_atom": 9, "band_gap_eV": 6.3, "magnetic_order": "none"}, "notes_on_the_results": {"notes": ["With 2% less and more volume (steps of 0.02 in ln V), and the shape and atoms relaxed, the pressure changes by +1.93 and −1.77 GPa, which is a bulk modulus of 92.3 GPa. Each 1% of volume changes a by 0.30% and c by 0.39%.", "The r²SCAN gap changes by +131 meV when squeezed and by −131 meV when stretched, so dE/d ln V is −6.55 eV and dE/dP is 71.0 meV per GPa.", "The gap stays direct, so the least direct gap has nearly the same slope.", "The remaining notes are on the crystal's structure and ground state.", "The crystal lies 9 meV per atom above another structure of this formula, in space group P2_1/c."]}, "run_times": {"this_property": ["r²SCAN relaxation in a fixed cell, 5 runs (42 atoms, 5×5×5 k-mesh): from 25 s (2 steps) to 65 s (5 steps) on 16 vCPUs (Intel Xeon), summing to 4.0 min.", "r²SCAN single point with band energies, 3 runs (42 atoms, 3×3×3 k-mesh, bands at 21 k-points): 19 to 21 s each on 16 vCPUs (Intel Xeon), summing to 59 s.", "Together these used 79 vCPU-minutes."]}}